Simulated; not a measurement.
{"film": "Rh", "face": "Rh(111)", "precursor": "Rh(acac)3", "co_reactants": ["O3", "H2"], "abbreviations": {"Hacac": "acetylacetone (enol), C5H8O2", "acac": "acetylacetonate, C5H7O2"}, "about": "A calculated cycle of thermal atomic layer deposition (ALD), in growth on one face of the film itself, so it says nothing of nucleation on another material. Its values are calculated, and use a measurement only where they say so. The precursor and the process may never have been tried, and volatility wasn't calculated. * marks an adsorbed species, (g) a gas and (s) a solid. Formulas show which atoms are joined, and no multiple bonds.", "caveat": "In rev-vdW-DF2's tests of this slab with Cl, CO and an adatom, a finer k-mesh than the energies' moved an energy of adsorption by up to 0.01 eV (0.6%), a wider cell (where the site was the same) by 0.04 eV (2.1%), and more held layers by 0.06 eV (3.0%), where the percentages are of those energies' mean size. The clean slab has no moment in rev-vdW-DF2, but r²SCAN+rVV10 has a magnetic state that is 3 meV an atom lower, which isn't used.", "series": ["Thermal ALD on Rh(111) with O3 and then H2, in which the metal's precursor changes", "Thermal ALD on Rh(111) from Rh(acac)3, in which the co-reactant changes", "Thermal ALD from Rh(acac)3 and O3 and then H2, in which the film or its face changes"], "conditions": "Rh(acac)3 at 10 Pa for 2 s, then O3 at 100 Pa for 10 s, then H2 at 100 Pa for 10 s, each followed by 5 s in vacuum.", "method": {"slab": "The slab was cut from the crystal at rev-vdW-DF2's lattice (a = 3.811 Å), and is 6.6 Å thick, with its lowest 50% of atoms held.", "dft": "Plane-wave PAW DFT in our DFT code. Each adsorbed fragment and each step was calculated alone on a slab about 11 to 14 Å wide. Learned potentials proposed poses and paths, and rev-vdW-DF2 gave the structures and the adsorbates' harmonic vibrations. r²SCAN+rVV10, optB88-vdW and RPBE are single points on those. optB88-vdW is close kin to rev-vdW-DF2, so their agreement shows little. RPBE has no dispersion, and can leave a molecule unbound on those structures, which acts as a false barrier to its landing, so its kinetics means little for bulky precursors. r²SCAN+rVV10 would make this slab a magnet, so for states with a moment it ran without spin, and rev-vdW-DF2's change with spin was added. ", "network": "The steps were listed by rule: the loss of each ligand, the scissions of small fragments, chosen transfers of H and of ligands, and the ways to volatile products. A step outside that list may be faster. A metal complex or silane that any of our cycles doses is taken only in the pose in which it lands, even where a step makes it on the face. Some have a form that is lower by 0.2 to about 2 eV, so such a step can be far too slow. A larger ligand breaks down only by the one or two routes that a rough search with the learned potential PET-MAD found easiest, and takes H in one order. That choice matters: for one Ru precursor, adding other cycles' carbon fragments cut the growth 7 to 600 times, and the precursor's own deposition thousands of times.", "rates": "Harmonic transition-state theory, on the adsorbates' own modes less a saddle's lowest, with those under 50 cm⁻¹ raised to that, and ideal gases with their full entropy. There's no tunnelling, and equivalent paths count once. Diffusion and a molecule's landing in its adsorbed state are assumed to have no barrier. An atom joins or leaves a solid, with no barrier, as a bare adatom. On a flat face a lone one usually lies well above the solid, so the last ligand may leave more easily at a real step or island. A metal atom can also do so with one of the face's O, as at a kink, and in a further run with one halogen. Either can give etching, which may or may not be real. Where DFT's layers of a compound film's own elements, or of Al or Zn, gather into islands, atoms also pass straight between those and the solids, which can speed etching as well as growth, though a step's values are a lone adatom's. Other atoms first have to leave theirs.", "simulation": "Our own mean-field rate equations, with 15 sites a nm² and nothing fitted to measurements, ran from the clean face for up to 100 cycles. Residues can go on building up for thousands, so even a growth that isn't marked as still changing may later fall, or stop. By-products never return, one with a metal, Si or B but no C or H leaves no faster than its vapour pressure in that functional allows (where it isn't also a reactant, and the calculated solids and 100 Pa of O2 can make it up; RPBE's is often many powers of ten above the others', and can give false etching), and the face keeps its structure. In a cycle, residues stay on top and block the face, and a solid that their chemical potentials favour is only noted. The precursor was also run by itself, on the steps that all its cycles on this face share, and once more with its metal's carbides, nitrides, oxides and phosphides free to grow and one atomic layer of the film within reach. Any carbon of its own can also become graphite, with no barrier, in a third such run, and in no other. In those three its own O, and its N except on a nitride, are crowded as its other fragments are. No other solid has a surface of its own, so the model can miss the growth of an oxide that ends a real window. The cycles ended sooner only where they repeated exactly, or were very slow to integrate. Any others are marked as still changing if their deposit varied by over 5% plus 0.005 atoms a nm² in the last 30, unless they swing. A swing's mean can depend on the time steps. Bare foreign adatoms that are under 1e-20 a site name no solid, unless the face also holds islands of them, or bare carbon chains.", "crowding": "A fragment's binding weakens as in DFT's layers of it, or of one with the same two or more atoms other than H, and steeply beyond the densest, which a small cell can make too sharp for a large ligand. Any other, and NH3, is raised by the layer's spreading pressure times its van der Waals footprint, and if it's volatile by at most its binding. Any attraction in DFT's layers is left out, unless single atoms gather into islands. A gas with a calculated vapour pressure counts as volatile above 1e-4 Pa, a sharp switch that can itself start or stop the growth. Only this cycle's own layers lend their curves, so another cycle on this face may crowd the same fragment differently. A molecule that may lie on top of the layer takes almost no room, so one that evaporates slowly can pile up past a layer. A metal complex's saddle is raised as its reactants are, and any other by the mean of its two sides. There are no hydrogen bonds between unlike species, so NH3 and H2O are hindered too much. In 5678 of our rev-vdW-DF2 calculations of a fragment or a saddle in a layer of another, made after this rule was chosen, the mean rise was 0.52 eV, and 0.80 eV by this rule, whose mean error was 0.50 eV (77% of the rises' mean size). 40% of those layers were of O, CO, Cl or F, and 75% on pure metals. A full layer can jam, since a step's products need their whole size in it, which can give a false lack of growth. Growth can be very sensitive to those sizes: making one residue 7% smaller cut one cycle's a hundredfold, and giving fragments that differ only in H their own sizes, in place of one, moved some onsets by over 200 K, in several functionals alike. The model also assumes that H crowds only H, that bare metal atoms crowd only each other, that a co-reactant's own O, N, halogen, Si, B, Al or Zn species crowd only each other (but for O beside a halide or oxide precursor), and that all the rest crowd each other. In DFT's layers those groups do crowd each other. The assumption stands in for a real layer's defects and for reactions on top of it, so the groups' amounts can add up to more than a real face holds. One further run has a single group. Where a layer was calculated in two cells, and its lone fragment binds more strongly in the wider one than in the narrower, that gain is left out, as is any smaller repulsion."}, "checks_against_measurements": ["This model missed our pass mark against published processes (70% of each outcome right, and temperatures within 50 K, better than guessing their median and 75% in order). So did an earlier version, whose cases guided its changes. It ran at its own doses, on flat faces, and is fitted to no case, but wasn't built blind to any. Growth counted, self-limited or not, at any temperature that the paper tried, unless one foreign solid stayed favoured. The figures are rev-vdW-DF2's. Its new cases are too few for a pass. Of 6 processes that grew the metal, it grew it in 3, but all of those are just old cases with one more dose. In 6 that grew an oxide or a nitride, it grew no metal, but nothing else either. For 7 precursors, its temperatures of decomposition were a mean 219 K from the published ones (42% of the absolute temperature; +162 K with its sign), or 120 K (23%; +40 K) if their carbon can become graphite, against 85 K for guessing their median. Many of the published ones are only upper bounds, and one is disputed. On the old cases, which are no test of the changes, it grew the metal in 19 of the 24 that did (RPBE in 4, and rev-vdW-DF2 in 2 if every adsorbate crowds every other), and wrongly in 3 of the 11 that didn't. It was off by 78 K (16%; +58 K) in 18 lowest reported temperatures of growth, against 47 K for guessing, and by 267 K (50%; +255 K) in 8 of decomposition, or 126 K (24%; +37 K) with graphite, against 86 K. Temperatures outside 50 to 650 °C count as those ends, and without graphite 9 of the 15 precursors didn't decompose below 650 °C. Most of the processes that grew the metal burn the ligands of Ru, Rh or Ir, and none confirms the model's growth from a chloride, or of a silicide or an aluminide.", "Against the tabulated enthalpies of 26 whole reactions of 12 precursors (halides, carbonyls and RuO₄), for each molecule of precursor, the mean absolute error was 1.57 eV (47% of the mean size) in rev-vdW-DF2, 1.59 (47%) in r²SCAN+rVV10, 1.94 (57%) in optB88-vdW and 1.76 (52%) in RPBE. Every one was too far uphill in every method, so the methods' spread doesn't show this error. VASP repeated three of them in all but RPBE, and was a further 0.05 to 0.36 eV uphill (2% to 13% of the error). In rev-vdW-DF2, 93 differences between them of over 0.3 eV (5.1 on average) were 15% off, and 95% had the right sign. So rev-vdW-DF2 missed our pass mark (0.5 eV and 15%). For 3 that burn two precursors' ligands, the mean absolute error was 5.53 eV (8.9% of the mean size) in rev-vdW-DF2, 4.46 (7.1%) in r²SCAN+rVV10, 5.67 (9.1%) in optB88-vdW and 4.88 (7.8%) in RPBE. So rev-vdW-DF2 missed our pass mark (the same).", "Against 15 barriers of small molecules on Ru, Rh, Ir and NiAl, derived from measurements (three are those of functionals that match molecular beams, one of them RPBE), the mean absolute error was 0.41 eV (46% of the mean size) in rev-vdW-DF2, 0.50 (55%) in r²SCAN+rVV10, 0.35 (39%) in optB88-vdW and 0.16 (18%) in RPBE. On average rev-vdW-DF2 put the 7 from the gas 0.56 eV (77%) too low, the 5 splittings on the surface 0.29 eV (31%) too low and the 3 recombinations 0.28 eV (22%) too high. In rev-vdW-DF2, 29 differences between them of over 0.2 eV (0.87 on average) were 58% off, and 86% had the right sign. So rev-vdW-DF2 missed our pass mark (0.2 eV and 25%, with differences under 50% off and 85% right in sign). RPBE met it. Trends between faces are barely tested. No measured case had a halogen, a precursor or a large ligand, or was on Mo or a silicide.", "Against 9 binding energies of H, O and small molecules on Ru, Rh and Ir, derived from measurements, the mean absolute error was 0.33 eV (29% of the mean size) in rev-vdW-DF2, 0.49 (43%) in r²SCAN+rVV10, 0.33 (29%) in optB88-vdW and 0.29 (25%) in RPBE. In rev-vdW-DF2, all of them were too strong. RPBE's error is mostly that of NH₃ and two alkanes, which it binds too weakly or not at all. In rev-vdW-DF2, 7 differences between them of over 0.2 eV (0.61 on average) were 25% off, and 100% had the right sign. So rev-vdW-DF2 missed our pass mark (0.2 eV and 25%, with differences under 50% off and 85% right in sign). Trends between faces are barely tested. No measured case had a halogen, a precursor or a large ligand, or was on Mo or a compound."], "this_network": {"fragments": 65, "steps": {"with a saddle": 121, "with an estimated top": 4, "dropped, since a fragment of theirs falls apart by itself": 1, "left out for want of a value": 2}, "layers": 11, "left_out": ["Rh(acac)3* + O* → Rh(acac)2* + CH3C(O)2CHC(CH3)O*", "CH2* + O* → CH* + OH*"]}, "how_steps_are_given": "Each functional's list is the reaction energy and the barrier (electronic, in eV), and log10 of the rate constant per second at 200, 300 and 400 °C. All are for the bare face, and count from reactants that lie apart, so crowding changes them. A rate is the constant times each reactant's coverage, and a landing's is for one site at its dose's pressure. The bonds and the prefactor are rev-vdW-DF2's, and the prefactor goes with the electronic barrier at 300 °C. The lists of fastest steps rank only scissions, chosen transfers and desorption, and not additions or most other reverse steps, which may be faster.", "cycle": {"simulation": "rev-vdW-DF2's at 275 °C", "outcome": "self-limited growth", "its last cycle's balance for each Rh atom, to two figures, without traces but with side reactions, which an endless supply of gas can make huge": "Rh(acac)3(g) + 2.1e+07 O3(g) + 11 H2(g) → Rh(s) + 9 CO2(g) + 6 CO(g) + 3.1e+07 O2(g) + 21 H2O(g)", "route": "One closed route along that cycle's net flows, for one unit of Rh. Others run beside it, so its net reaction needn't be the balance. On balance this route takes up no H2.", "net": {"reaction": "Rh(acac)3(g) + 57/2 O3(g) → Rh(s) + 9 CO2(g) + 6 CO(g) + 57/2 O2(g) + 21/2 H2O(g)", "electronic energy, and free energy at 200, 300 and 400 °C with each gas at 1 bar, in eV": {"rev-vdW-DF2": [-88.89, -106.45, -110.08, -113.64], "r²SCAN+rVV10": [-101.53, -119.09, -122.72, -126.28], "optB88-vdW": [-90.34, -107.89, -111.53, -115.09], "RPBE": [-94.64, -112.2, -115.83, -119.39]}, "agreement": "The functionals agree on the sign at 300 °C, where they differ by up to 12.64 eV, or 11% of its mean size.", "by_other_methods": {"about": "Enthalpy at 298 K, partly from measurement. The gases and the solid's free atoms are in each method, in Gaussians, with rev-vdW-DF2's vibrations. The atoms condense by their elements' measured enthalpies of sublimation (CRC Handbook, 2000), and a compound forms from its elements in rev-vdW-DF2. It has no spin–orbit coupling, whose lowering of a heavy atom would put deposition further downhill. No rate or simulation uses it. Against the tabulated enthalpies of 12 reductions of gaseous halides and oxides by H₂, the mean absolute error was 0.46 eV (20% of the mean size) in ωB97M-V, 0.55 (23%) in ωB97M(2) and 0.35 (15%) in CCSD(T). So ωB97M-V missed our pass mark (0.5 eV and 15%). On the 26 reactions by which the slabs' methods were checked, the mean absolute error was 0.72 eV (21% of the mean size) in ωB97M-V, 0.85 (25%) in ωB97M(2) and 0.32 (9.4%) in CCSD(T). On the 3 that burn ligands, the mean absolute error was 1.68 eV (2.7% of the mean size) in ωB97M-V, 1.68 (2.7%) in ωB97M(2) and 0.32 (2.1%) in CCSD(T) (on the 1 that gave a value). No scored case had Rh or Ir.", "enthalpy_at_25_°C_eV": {"ωB97M-V": -111.28, "ωB97M(2)": -110.07}}}, "doses": [{"dose": "Rh(acac)3", "sum": "Rh(acac)3(g) → Rh(s) + 6 CO(g) + 15/2 H2(g) + 6 CH* + 3 C*", "steps": [{"step": "Rh(acac)3(g) → Rh(acac)3*", "rev-vdW-DF2": [-2.44, 0.0, 3.6, 3.6, 3.5], "r²SCAN+rVV10": [-3.27, 0.0, 3.6, 3.6, 3.5], "optB88-vdW": [-2.52, 0.0, 3.6, 3.6, 3.5], "RPBE": [1.55, 1.55, -21.9, -19.1, -17.1]}, {"step": "Rh(acac)3* → Rh(CH3C(O)CHC(CH2)O)(acac)2* + H*", "rev-vdW-DF2": [-1.2, 0.39, 10.1, 10.6, 10.9], "r²SCAN+rVV10": [-1.55, 0.33, 10.7, 11.1, 11.4], "optB88-vdW": [-1.04, 0.5, 8.9, 9.6, 10.1], "RPBE": [0.23, 0.5, 8.9, 9.6, 10.1], "bonds_at_the_saddle": "C–H 1.39 Å", "log10_prefactor": 14.0}, {"step": "Rh(CH3C(O)CHC(CH2)O)(acac)2* → Rh(acac)2* + CH3C(O)CHC(CH2)O*", "rev-vdW-DF2": [-0.39, 0.96, 4.5, 6.2, 7.5], "r²SCAN+rVV10": [-0.4, 1.09, 3.1, 5.1, 6.5], "optB88-vdW": [-0.33, 0.92, 5.0, 6.6, 7.8], "RPBE": [-0.82, 0.56, 8.7, 9.8, 10.5], "bonds_at_the_saddle": "Rh–O 2.72 Å", "log10_prefactor": 14.7}, {"step": "Rh(acac)2* → Rh(CH3C(O)CHC(CH2)O)(acac)* + H*", "rev-vdW-DF2": [-0.42, 0.42, 10.5, 11.1, 11.5], "r²SCAN+rVV10": [-0.53, 0.39, 10.7, 11.3, 11.7], "optB88-vdW": [-0.36, 0.47, 9.9, 10.6, 11.1], "RPBE": [-0.28, 0.41, 10.6, 11.2, 11.6], "bonds_at_the_saddle": "C–H 1.41 Å", "log10_prefactor": 14.8}, {"step": "Rh(CH3C(O)CHC(CH2)O)(acac)* → Rh(acac)* + CH3C(O)CHC(CH2)O*", "note": "Its top is the highest of several saddles.", "rev-vdW-DF2": [0.93, 1.29, 0.2, 2.7, 4.3], "r²SCAN+rVV10": [1.1, 1.36, -0.5, 2.1, 3.8], "optB88-vdW": [0.89, 1.26, 0.6, 2.9, 4.6], "RPBE": [0.27, 1.07, 2.7, 4.7, 6.0], "bonds_at_the_saddle": "Rh–O 2.47 Å", "log10_prefactor": 14.0}, {"step": "Rh(acac)* → Rh(CH3C(O)CHC(CH2)O)* + H*", "rev-vdW-DF2": [-0.53, 0.35, 9.9, 10.3, 10.6], "r²SCAN+rVV10": [-0.7, 0.29, 10.5, 10.8, 11.0], "optB88-vdW": [-0.42, 0.46, 8.8, 9.4, 9.8], "RPBE": [-0.15, 0.61, 7.1, 8.0, 8.7], "bonds_at_the_saddle": "C–H 1.40 Å", "log10_prefactor": 13.4}, {"step": "Rh(CH3C(O)CHC(CH2)O)* → Rh* + CH3C(O)CHC(CH2)O*", "rev-vdW-DF2": [0.39, 0.71, 5.3, 6.6, 7.6], "r²SCAN+rVV10": [0.37, 0.68, 5.6, 6.9, 7.8], "optB88-vdW": [0.41, 0.71, 5.3, 6.6, 7.6], "RPBE": [0.4, 0.77, 4.7, 6.2, 7.2], "bonds_at_the_saddle": "Rh–O 2.38 Å", "log10_prefactor": 12.9}, {"step": "CH3C(O)CHC(CH2)O* → CH2C(O)CHC(CH2)O* + H*", "times": "3", "rev-vdW-DF2": [-0.4, 0.26, 10.7, 10.9, 11.1], "r²SCAN+rVV10": [-0.52, 0.2, 11.3, 11.4, 11.6], "optB88-vdW": [-0.29, 0.39, 9.3, 9.8, 10.2], "RPBE": [-0.12, 0.52, 7.9, 8.7, 9.2], "bonds_at_the_saddle": "C–H 1.44 Å", "log10_prefactor": 13.2}, {"step": "CH2C(O)CHC(CH2)O* → CH2C(O)CHC(CH)O* + H*", "times": "3", "rev-vdW-DF2": [0.54, 1.13, 3.2, 5.1, 6.4], "r²SCAN+rVV10": [0.63, 1.24, 2.0, 4.1, 5.5], "optB88-vdW": [0.62, 1.2, 2.4, 4.4, 5.8], "RPBE": [0.38, 0.99, 4.7, 6.3, 7.4], "bonds_at_the_saddle": "C–H 1.58 Å", "log10_prefactor": 15.0}, {"step": "CH2C(O)CHC(CH)O* → CH2C(O)CHCO* + CH*", "times": "3", "rev-vdW-DF2": [-0.68, 0.52, 7.8, 8.7, 9.4], "r²SCAN+rVV10": [-0.86, 0.52, 7.8, 8.7, 9.4], "optB88-vdW": [-0.59, 0.6, 7.0, 8.1, 8.8], "RPBE": [-0.45, 0.65, 6.4, 7.6, 8.4], "bonds_at_the_saddle": "C–C 1.82 Å", "log10_prefactor": 13.3}, {"step": "CH2C(O)CHCO* → CH2C(CH)O* + CO*", "times": "3", "rev-vdW-DF2": [-0.26, 0.82, 5.4, 6.9, 7.9], "r²SCAN+rVV10": [-0.28, 0.91, 4.4, 6.1, 7.3], "optB88-vdW": [-0.23, 0.81, 5.5, 7.0, 8.0], "RPBE": [-0.44, 0.6, 7.7, 8.8, 9.6], "bonds_at_the_saddle": "C–C 1.83 Å", "log10_prefactor": 14.1}, {"step": "CH2C(CH)O* → CH2C(C)O* + H*", "times": "3", "rev-vdW-DF2": [-0.1, 0.45, 10.3, 10.9, 11.4], "r²SCAN+rVV10": [-0.17, 0.56, 9.1, 10.0, 10.6], "optB88-vdW": [-0.02, 0.47, 10.1, 10.8, 11.3], "RPBE": [-0.04, 0.23, 12.6, 12.9, 13.1], "bonds_at_the_saddle": "C–H 1.55 Å", "log10_prefactor": 14.9}, {"step": "CH2C(C)O* → CH2CO* + C*", "times": "3", "rev-vdW-DF2": [-0.29, 0.55, 8.4, 9.3, 10.0], "r²SCAN+rVV10": [-0.39, 0.65, 7.3, 8.5, 9.3], "optB88-vdW": [-0.27, 0.54, 8.5, 9.4, 10.1], "RPBE": [-0.27, 0.39, 10.1, 10.8, 11.2], "bonds_at_the_saddle": "C–C 1.99 Å", "log10_prefactor": 14.2}, {"step": "CH2CO* → CHCO* + H*", "times": "3", "rev-vdW-DF2": [-0.17, 0.5, 9.6, 10.3, 10.8], "r²SCAN+rVV10": [-0.14, 0.56, 8.9, 9.7, 10.3], "optB88-vdW": [-0.12, 0.55, 9.0, 9.8, 10.4], "RPBE": [-0.26, 0.4, 10.6, 11.2, 11.6], "bonds_at_the_saddle": "C–H 1.54 Å", "log10_prefactor": 14.7}, {"step": "CHCO* → CO* + CH*", "times": "3", "rev-vdW-DF2": [-1.19, 0.24, 11.0, 11.4, 11.7], "r²SCAN+rVV10": [-1.33, 0.2, 11.4, 11.8, 12.0], "optB88-vdW": [-1.13, 0.32, 10.1, 10.7, 11.0], "RPBE": [-1.11, 0.31, 10.2, 10.8, 11.1], "bonds_at_the_saddle": "C–C 1.59 Å", "log10_prefactor": 13.5}, {"step": "CO* → CO(g)", "times": "6", "rev-vdW-DF2": [2.1, 2.1, -5.7, -1.9, 0.7], "r²SCAN+rVV10": [2.3, 2.3, -7.8, -3.7, -0.8], "optB88-vdW": [2.0, 2.0, -4.6, -1.0, 1.5], "RPBE": [1.58, 1.58, -0.2, 2.7, 4.6], "log10_prefactor": 16.6}, {"step": "2 H* → H2*, with no saddle by assumption", "times": "15/2", "note": "Many starts of H2* fell apart as they relaxed on the learned potential PET-MAD, so the simulation lets it split and rejoin with no saddle, beside any path that has one. DFT didn't test that.", "reaction_energy_eV": {"rev-vdW-DF2": 0.57, "r²SCAN+rVV10": 0.62, "optB88-vdW": 0.53, "RPBE": 0.53}}, {"step": "H2* → H2(g)", "times": "15/2", "rev-vdW-DF2": [0.47, 0.47, 9.4, 10.2, 10.7], "r²SCAN+rVV10": [0.65, 0.65, 7.4, 8.6, 9.3], "optB88-vdW": [0.39, 0.39, 10.3, 10.9, 11.3], "RPBE": [0.22, 0.22, 12.0, 12.3, 12.6], "log10_prefactor": 14.3}, {"step": "Rh* → Rh(s)", "reaction_energy_eV": {"rev-vdW-DF2": -1.55, "r²SCAN+rVV10": -1.62, "optB88-vdW": -1.47, "RPBE": -1.36}}]}, {"dose": "O3", "sum": "57/2 O3(g) + 6 CH* + 3 C* → 9 CO2(g) + 57/2 O2(g) + 3 H2O(g) + 15/2 O*", "steps": [{"step": "O3(g) → O2* + O*", "times": "57/2", "note": "No minimum was found for O3*, whose pieces stand for it.", "rev-vdW-DF2": [-5.22, 0.0, 5.1, 5.0, 5.0], "r²SCAN+rVV10": [-5.83, 0.0, 5.1, 5.0, 5.0], "optB88-vdW": [-5.32, 0.0, 5.1, 5.0, 5.0], "RPBE": [-4.15, 0.0, 5.1, 5.0, 5.0]}, {"step": "O2* → O2(g)", "times": "57/2", "rev-vdW-DF2": [1.7, 1.7, -1.0, 2.1, 4.2], "r²SCAN+rVV10": [1.71, 1.71, -1.1, 2.0, 4.1], "optB88-vdW": [1.73, 1.73, -1.3, 1.8, 3.9], "RPBE": [0.92, 0.92, 7.3, 8.9, 10.0], "log10_prefactor": 17.0}, {"step": "CH* + O* → HCO*", "times": "6", "rev-vdW-DF2": [0.4, 1.68, -4.6, -1.5, 0.7], "r²SCAN+rVV10": [0.52, 1.84, -6.3, -2.9, -0.4], "optB88-vdW": [0.36, 1.69, -4.6, -1.5, 0.7], "RPBE": [0.28, 1.66, -4.4, -1.3, 0.9], "bonds_at_the_saddle": "C–O 1.81 Å", "log10_prefactor": 13.3}, {"step": "HCO* → CO* + H*", "times": "6", "rev-vdW-DF2": [-1.08, 0.34, 10.3, 10.8, 11.2], "r²SCAN+rVV10": [-1.15, 0.31, 10.7, 11.2, 11.5], "optB88-vdW": [-1.01, 0.39, 9.8, 10.4, 10.9], "RPBE": [-1.15, 0.35, 10.2, 10.8, 11.2], "bonds_at_the_saddle": "C–H 1.19 Å", "log10_prefactor": 13.9}, {"step": "C* + O* → CO*", "times": "3", "rev-vdW-DF2": [-0.96, 1.84, -6.1, -2.7, -0.3], "r²SCAN+rVV10": [-0.79, 2.03, -8.2, -4.4, -1.8], "optB88-vdW": [-1.0, 1.84, -6.1, -2.7, -0.3], "RPBE": [-1.24, 1.8, -5.7, -2.4, 0.0], "bonds_at_the_saddle": "C–O 1.86 Å", "log10_prefactor": 13.5}, {"step": "CO* + O* → CO2*", "times": "9", "rev-vdW-DF2": [0.95, 1.43, -2.1, 0.6, 2.5], "r²SCAN+rVV10": [1.12, 1.54, -3.2, -0.3, 1.7], "optB88-vdW": [0.86, 1.39, -1.6, 1.0, 2.9], "RPBE": [0.38, 1.36, -1.2, 1.3, 3.1], "bonds_at_the_saddle": "O–C 1.78 Å", "log10_prefactor": 13.2}, {"step": "CO2* → CO2(g)", "times": "9", "rev-vdW-DF2": [0.17, 0.17, 12.3, 12.4, 12.5], "r²SCAN+rVV10": [0.27, 0.27, 11.3, 11.6, 11.8], "optB88-vdW": [0.23, 0.23, 11.7, 11.9, 12.1], "RPBE": [-0.11, 0.0, 13.0, 13.1, 13.1], "log10_prefactor": 14.0}, {"step": "H* + O* → OH*", "times": "3", "rev-vdW-DF2": [0.29, 1.29, 0.6, 2.9, 4.5], "r²SCAN+rVV10": [0.29, 1.4, -0.6, 1.9, 3.7], "optB88-vdW": [0.25, 1.3, 0.4, 2.8, 4.4], "RPBE": [0.3, 1.27, 0.8, 3.1, 4.7], "bonds_at_the_saddle": "O–H 1.36 Å", "log10_prefactor": 14.2}, {"step": "OH* + H* → H2O*", "times": "3", "rev-vdW-DF2": [0.03, 0.95, 4.0, 5.8, 7.0], "r²SCAN+rVV10": [0.17, 1.14, 2.0, 4.1, 5.5], "optB88-vdW": [-0.01, 0.94, 4.1, 5.8, 7.0], "RPBE": [-0.24, 0.77, 5.9, 7.3, 8.3], "bonds_at_the_saddle": "O–H 1.53 Å", "log10_prefactor": 14.1}, {"step": "H2O* → H2O(g)", "times": "3", "rev-vdW-DF2": [0.5, 0.5, 10.1, 10.8, 11.3], "r²SCAN+rVV10": [0.64, 0.64, 8.6, 9.6, 10.2], "optB88-vdW": [0.51, 0.51, 10.0, 10.7, 11.2], "RPBE": [0.08, 0.08, 13.0, 13.1, 13.1], "log10_prefactor": 15.2}]}, {"dose": "H2", "sum": "15/2 H2(g) + 15/2 O* → 15/2 H2O(g)", "steps": [{"step": "H2(g) → H2*", "times": "15/2", "rev-vdW-DF2": [-0.47, 0.0, 5.8, 5.7, 5.7], "r²SCAN+rVV10": [-0.65, 0.0, 5.8, 5.7, 5.7], "optB88-vdW": [-0.39, 0.0, 5.8, 5.7, 5.7], "RPBE": [-0.22, 0.0, 5.8, 5.7, 5.7]}, {"step": "H2* → 2 H*", "times": "15/2", "rev-vdW-DF2": [-0.57, 0.02, 13.0, 13.1, 13.1], "r²SCAN+rVV10": [-0.62, 0.01, 13.0, 13.1, 13.1], "optB88-vdW": [-0.53, 0.04, 13.0, 13.1, 13.1], "RPBE": [-0.53, 0.03, 13.0, 13.1, 13.1], "bonds_at_the_saddle": "H–H 1.17 Å", "log10_prefactor": 13.3}, {"step": "H* + O* → OH*", "times": "15", "values": "as above"}, {"step": "2 OH* → H2O* + O*", "times": "15/2", "rev-vdW-DF2": [-0.26, 0.11, 12.1, 12.2, 12.2], "r²SCAN+rVV10": [-0.11, 0.26, 10.5, 10.9, 11.1], "optB88-vdW": [-0.26, 0.11, 12.1, 12.2, 12.2], "RPBE": [-0.53, 0.0, 13.0, 13.1, 13.1], "bonds_at_the_saddle": "O–H 1.32 Å, H–O 1.14 Å", "log10_prefactor": 13.2}, {"step": "H2O* → H2O(g)", "times": "15/2", "values": "as above"}]}]}, "competing_reactions": {"fastest_steps_of_each_reactant_and_ligand": {"Rh(acac)3*": [{"step": "Rh(acac)3* → Rh(CH3C(O)CHC(CH2)O)(acac)2* + H*", "values": "as above"}, {"step": "Rh(acac)3* → Rh(acac)2* + acac*", "note": "Its top isn't a converged saddle, but is held where a learned potential's was.", "rev-vdW-DF2": [-1.3, 0.82, 5.0, 6.5, 7.5], "r²SCAN+rVV10": [-1.54, 0.94, 3.7, 5.4, 6.6], "optB88-vdW": [-1.12, 0.77, 5.5, 6.9, 7.9], "RPBE": [-0.33, 0.83, 4.8, 6.4, 7.4], "log10_prefactor": 13.7}, {"step": "Rh(acac)3* + O* → Rh(CH3C(O)CHC(CH2)O)(acac)2* + OH*", "rev-vdW-DF2": [-0.91, 1.03, 3.2, 4.9, 6.2], "r²SCAN+rVV10": [-1.26, 1.04, 3.1, 4.8, 6.1], "optB88-vdW": [-0.79, 1.04, 3.2, 4.9, 6.1], "RPBE": [0.53, 0.99, 3.7, 5.3, 6.5], "bonds_at_the_saddle": "C–H 1.39 Å, H–O 1.19 Å", "log10_prefactor": 14.0}, {"step": "Rh(acac)3* → Rh(acac)3(g)", "rev-vdW-DF2": [2.44, 2.44, -4.0, 0.6, 3.9], "r²SCAN+rVV10": [3.27, 3.27, -12.9, -6.7, -2.4], "optB88-vdW": [2.52, 2.52, -4.8, 0.0, 3.3], "RPBE": [-1.55, 0.0, 13.0, 13.1, 13.1], "log10_prefactor": 22.1}], "H2*": [{"step": "H2* → 2 H*", "values": "as above"}, {"step": "H2* → H2(g)", "values": "as above"}], "acac*": [{"step": "acac* → CH3C(O)CHC(CH2)O* + H*", "rev-vdW-DF2": [-0.29, 0.39, 10.5, 11.1, 11.4], "r²SCAN+rVV10": [-0.41, 0.32, 11.2, 11.6, 11.9], "optB88-vdW": [-0.25, 0.46, 9.8, 10.4, 10.9], "RPBE": [-0.26, 0.43, 10.1, 10.7, 11.2], "bonds_at_the_saddle": "C–H 1.42 Å", "log10_prefactor": 14.5}, {"step": "acac* + O* → CH3C(O)CHC(CH2)O* + OH*", "rev-vdW-DF2": [0.0, 1.11, 3.2, 5.0, 6.3], "r²SCAN+rVV10": [-0.12, 1.1, 3.3, 5.1, 6.4], "optB88-vdW": [0.01, 1.17, 2.5, 4.4, 5.8], "RPBE": [0.04, 1.17, 2.6, 4.5, 5.9], "bonds_at_the_saddle": "C–H 1.43 Å, H–O 1.35 Å", "log10_prefactor": 14.8}]}, "the_precursor_alone": {"about": "One dose and purge of the precursor on the clean face at 400 °C, in rev-vdW-DF2's simulation.", "gases_given_off_less_taken_up_per_nm2": {"H2(g)": 6.1, "CO(g)": 3.5, "Rh(acac)3(g)": -0.58}, "left_on_each_nm2": {"C*": 4.0, "C2*": 0.59}, "one_of_its_routes": "Rh(acac)3(g) → Rh(s) + 6 CO(g) + 21/2 H2(g) + 9 C*", "steps": [{"step": "Rh(acac)3(g) → Rh(acac)3*", "values": "as above"}, {"step": "Rh(acac)3* → Rh(CH3C(O)CHC(CH2)O)(acac)2* + H*", "values": "as above"}, {"step": "Rh(CH3C(O)CHC(CH2)O)(acac)2* → Rh(acac)2* + CH3C(O)CHC(CH2)O*", "values": "as above"}, {"step": "Rh(acac)2* → Rh(CH3C(O)CHC(CH2)O)(acac)* + H*", "values": "as above"}, {"step": "Rh(CH3C(O)CHC(CH2)O)(acac)* → Rh(acac)* + CH3C(O)CHC(CH2)O*", "values": "as above"}, {"step": "Rh(acac)* → Rh(CH3C(O)CHC(CH2)O)* + H*", "values": "as above"}, {"step": "Rh(CH3C(O)CHC(CH2)O)* → Rh* + CH3C(O)CHC(CH2)O*", "values": "as above"}, {"step": "CH3C(O)CHC(CH2)O* → CH2C(O)CHC(CH2)O* + H*", "times": "3", "values": "as above"}, {"step": "CH2C(O)CHC(CH2)O* → CH2C(O)CHC(CH)O* + H*", "times": "3", "values": "as above"}, {"step": "CH2C(O)CHC(CH)O* → CH2C(O)CHCO* + CH*", "times": "3", "values": "as above"}, {"step": "CH2C(O)CHCO* → CH2C(CH)O* + CO*", "times": "3", "values": "as above"}, {"step": "CH2C(CH)O* → CH2C(C)O* + H*", "times": "3", "values": "as above"}, {"step": "CH2C(C)O* → CH2CO* + C*", "times": "3", "values": "as above"}, {"step": "CH2CO* → CHCO* + H*", "times": "3", "values": "as above"}, {"step": "CHCO* → CO* + CH*", "times": "3", "values": "as above"}, {"step": "CO* → CO(g)", "times": "6", "values": "as above"}, {"step": "CH* → C* + H*", "times": "6", "rev-vdW-DF2": [0.28, 1.03, 3.5, 5.2, 6.4], "r²SCAN+rVV10": [0.17, 0.98, 3.9, 5.6, 6.8], "optB88-vdW": [0.35, 1.09, 2.8, 4.6, 5.9], "RPBE": [0.37, 1.1, 2.7, 4.5, 5.9], "bonds_at_the_saddle": "C–H 1.61 Å", "log10_prefactor": 14.2}, {"step": "2 H* → H2*, with no saddle by assumption", "times": "21/2", "values": "as above"}, {"step": "H2* → H2(g)", "times": "21/2", "values": "as above"}, {"step": "Rh* → Rh(s)", "values": "as above"}]}, "by_thermodynamics": {"about": "Each reactant's most favourable overall reaction by itself or with the film, whatever its rate, among the calculated solids and this network's gases, by rev-vdW-DF2's free energy at 300 °C.", "Rh(acac)3": {"reaction": "Rh(acac)3(g) → Rh(s) + 27/4 C(s) + 3 CO2(g) + 21/4 CH4(g)", "electronic energy, and free energy at 200, 300 and 400 °C with each gas at 1 bar, in eV": {"rev-vdW-DF2": [-4.12, -9.22, -10.18, -11.11], "r²SCAN+rVV10": [-3.84, -8.94, -9.89, -10.83], "optB88-vdW": [-4.01, -9.11, -10.07, -11.0], "RPBE": [-4.95, -10.05, -11.01, -11.94]}, "agreement": "The functionals agree on the sign at 300 °C, where they differ by up to 1.12 eV, or 11% of its mean size."}, "O3": {"reaction": "3/2 Rh(s) + O3(g) → 3/2 RhO2(s)", "electronic energy, and free energy at 200, 300 and 400 °C with each gas at 1 bar, in eV": {"rev-vdW-DF2": [-5.55, -4.43, -4.21, -3.99], "r²SCAN+rVV10": [-6.35, -5.22, -5.01, -4.79], "optB88-vdW": [-5.94, -4.82, -4.6, -4.38], "RPBE": [-4.22, -3.1, -2.88, -2.67]}, "agreement": "The functionals agree on the sign at 300 °C, where they differ by up to 2.13 eV, or 51% of its mean size."}, "H2": "none"}, "decomposition_in_the_gas": {"method": "Single points in Gaussian bases in our DFT code, on PBE0-D3(BJ) structures, for the single steps that a search with the learned potential OrbMol-v2 found likeliest. Saddles have transition-state theory's rates, and bonds that break without one a ceiling, from rejoining at every collision. The rates are for 10 Pa of the vapour in 100 Pa of N2, and are forward ones alone, so less is lost where the products rejoin. Surfaces, chains and routes of several steps aren't counted, and can be far faster. Against 5 measured rates of silanes' and aluminium alkyls' eliminations at high pressure, the rates were off by a mean factor of 18.1 in ωB97M-V, 19.8 in PBE0-D3(BJ) and 86.0 in r²SCAN-D4. As free-energy barriers, in ωB97M-V, 8 differences between them of over 0.2 eV (0.68 on average) were 29% off, and 100% had the right sign. So ωB97M-V missed our pass mark (tenfold, with differences under 50% off and 85% right in sign). No transition metal's rate was checked, nor the slowing at low pressure. These rates aren't in the simulation.", "Rh(acac)3": {"fastest_at_400_°C": "Rh(acac)3 → Rh(acac)2 + acac", "log10 of a ceiling on the calculated channels' forward rate per second at 200, 300 and 400 °C": {"ωB97M-V": [-8.3, -3.0, 0.8], "PBE0-D3(BJ)": [-8.3, -2.9, 0.8], "r²SCAN-D4": [-11.1, -5.8, -1.7], "ωB97M(2)": [-11.8, -5.9, -1.7]}}, "O3": {"fastest_at_400_°C": "O3 → O2 + O", "log10 of a ceiling on the calculated channels' forward rate per second at 200, 300 and 400 °C": {"ωB97M-V": [0.5, 1.8, 2.7], "PBE0-D3(BJ)": [0.5, 1.8, 2.7], "r²SCAN-D4": [-1.4, 0.2, 1.4], "ωB97M(2)": [0.3, 1.6, 2.5], "CCSD(T)": [-1.6, 0.1, 1.3]}}, "H2": {"fastest_at_400_°C": "H2 → 2 H", "log10 of a ceiling on the calculated channels' forward rate per second at 200, 300 and 400 °C": {"ωB97M-V": [-39.8, -31.6, -25.8], "PBE0-D3(BJ)": [-38.0, -30.1, -24.5], "r²SCAN-D4": [-39.4, -31.3, -25.6], "ωB97M(2)": [-39.8, -31.6, -25.8], "CCSD(T)": [-40.2, -31.9, -26.1]}}}}, "simulated_growth": {"about": "Simulated every 25 °C. Growth is the metal's atoms a nm² in the last cycle, and counts from 0.15. It's unlimited, as in chemical vapour deposition, if it's over 30 or if a dose of the precursor by itself still deposits over a quarter as much after 200 to 1,900 s of it, on the shared steps, which lack any traps or routes that this cycle's add. That deposit may then still be changing, by tenfold or more. What one reactant deposits otherwise is named at about that share, and etching is a net loss of the metal. Such rates assume an endless supply of gas. Self-limited growth needn't be saturated, since the cycle may clear the residues that stop a reactant by itself. A window is where growth is self-limited, the metal's share of the deposit is within 9 at.% of the film's, the precursor doesn't go on depositing with its residues, and no foreign solid is named. One is named only if it's favoured at the end of every dose (in unlimited growth, of the precursor's), among the elements and the incomplete set of compounds, nearly all binary, that were calculated. The face also has to hold over one atom a nm² of each of its foreign elements, even if only in whole ligands, so a solid may be favoured within a window too. Of several, the one that gains most for each of its atoms is named, though another may be more stable. All four functionals put every checked deposition from a halide, a carbonyl or RuO4 too far uphill, by about half of its enthalpy's mean size, so a lack of growth, or etching, may be false even where they agree.", "doubt": "The precursor's carbon has no sink in the model's main runs, so any that stays shuts the face, and limits the growth by assumption. A lack of deposition by the precursor alone, or a window's upper end, is therefore no sign that it's stable. In the other limit, if its carbon can also become graphite with no barrier, which may be too easy, the precursor alone first goes on depositing at 225 °C in rev-vdW-DF2. Only bare C atoms and chains become graphite, so any other fragments can jam the face, and delay that by over 100 K.", "rev-vdW-DF2": {"outcomes": {"50 to 100 °C": "no growth of Rh", "125 to 650 °C": "self-limited growth"}, "°C": [100, 150, 200, 250, 300, 350, 400], "Rh in a cycle": [0.017, 0.53, 0.81, 0.81, 0.74, 0.66, 0.58], "Rh from the precursor alone, with no sink for its carbon": [0, 0, 0, 0, 0, 0, 0], "Rh from the precursor alone, if its residues can form solids, and its carbon graphite, with no barrier": [0, 0, 0.063, 1.3, 15, 120, 770], "C left in broken ligands by its first dose": [8.2, 8.8, 8.0, 7.2, 6.6, 5.9, 5.2], "at_100_°C_where_the_cycles_give_no_growth": {"left_on_each_nm2": {"O*": 3.2, "Rh(CH3C(O)CHC(CH2)O)(acac)*": 1.2, "H*": 0.15, "CH*": 0.056}, "most_limiting_step": "Rh(CH3C(O)CHC(CH2)O)(acac)* → Rh(acac)* + CH3C(O)CHC(CH2)O*, in the dose and purge of O3. Its barrier on the bare face is 1.29 eV. Made ten times faster both ways, it raises the growth a few cycles later from 0.017 to 0.14, the most of 32 tried that pile up no residue. Over the last 20 of 200 more cycles the mean growth is 0.14 with that haste, and 0.017 without."}}, "r²SCAN+rVV10": {"outcomes": {"50 °C": "no growth of Rh, with solid Rh2O3 favoured", "75 to 125 °C": "no growth of Rh", "150 to 650 °C": "self-limited growth"}, "°C": [100, 150, 200, 250, 300, 350, 400], "Rh in a cycle": [0, 0.21, 0.81, 0.82, 0.88, 0.85, 0.81], "Rh from the precursor alone, with no sink for its carbon": [0, 0.0091, 0, 0, 0, 0, 0], "Rh from the precursor alone, if its residues can form solids, and its carbon graphite, with no barrier": [0, 0.02, 0.038, 0.66, 7.9, 73, 460], "C left in broken ligands by its first dose": [8.3, 8.5, 11, 7.8, 7.9, 7.7, 7.3], "at_125_°C_where_the_cycles_give_no_growth": {"left_on_each_nm2": {"H*": 4.0, "O*": 2.8, "Rh(CH3C(O)CHC(CH2)O)(acac)*": 1.2, "CH*": 0.08}, "most_limiting_step": "Rh(CH3C(O)CHC(CH2)O)(acac)* → Rh(acac)* + CH3C(O)CHC(CH2)O*, in the dose and purge of O3. Its barrier on the bare face is 1.36 eV. Made ten times faster both ways, it raises the growth a few cycles later from 0.029 to 0.21, the most of 38 tried that pile up no residue. Over the last 20 of 200 more cycles the mean growth is 0.21 with that haste, and 0.029 without."}}, "optB88-vdW": {"outcomes": {"50 °C": "no growth of Rh, with solid C favoured", "75 to 100 °C": "no growth of Rh", "125 to 650 °C": "self-limited growth"}, "°C": [100, 150, 200, 250, 300, 350, 400], "Rh in a cycle": [0.044, 0.7, 0.84, 0.84, 0.79, 0.69, 0.58], "Rh from the precursor alone, with no sink for its carbon": [0.005, 0, 0, 0, 0, 0, 0], "Rh from the precursor alone, if its residues can form solids, and its carbon graphite, with no barrier": [0.0052, 0.014, 0.28, 5.0, 55, 430, 2500], "C left in broken ligands by its first dose": [8.8, 9.8, 8.0, 7.5, 7.0, 6.2, 5.3], "at_100_°C_where_the_cycles_give_no_growth": {"left_on_each_nm2": {"O*": 4.0, "Rh(CH3C(O)CHC(CH2)O)(acac)*": 1.2, "CH*": 0.093, "CO*": 0.064}, "most_limiting_step": "Rh(CH3C(O)CHC(CH2)O)(acac)* → Rh(acac)* + CH3C(O)CHC(CH2)O*, in the dose and purge of O3. Its barrier on the bare face is 1.26 eV. Made ten times faster both ways, it raises the growth a few cycles later from 0.044 to 0.28, the most of 47 tried that pile up no residue. Over the last 20 of 200 more cycles the mean growth is 0.28 with that haste, and 0.044 without."}}, "RPBE": {"outcomes": {"50 to 425 °C": "no growth of Rh", "450 to 650 °C": "etching"}, "°C": [100, 150, 200, 250, 300, 350, 400], "Rh in a cycle": [0, 0, 0, 0, 0, -0.027, -0.13], "Rh from the precursor alone, with no sink for its carbon": [0, 0, 0, 0, 0, 0, 0], "Rh from the precursor alone, if its residues can form solids, and its carbon graphite, with no barrier": [0, 0, 0, 0, 0, 0, 0], "C left in broken ligands by its first dose": [0, 0, 0, 0, 0, 0, 0], "at_400_°C_where_the_cycles_give_no_growth": {"left_on_each_nm2": {}}}, "rev-vdW-DF2, if every adsorbate crowds every other": {"50 to 275 °C": "no growth of Rh, with solid RhO2 favoured", "300 to 650 °C": "self-limited growth"}}, "one_simulated_cycle": {"about": "Cycle 3 of rev-vdW-DF2's simulation at 275 °C, on each nm². Only the largest amounts are given.", "doses": [{"dose": "Rh(acac)3", "gases_given_off_less_taken_up": {"H2(g)": 6.6, "CO(g)": 4.7, "Rh(acac)3(g)": -0.78, "CH2CO(g)": 0.028}, "left_after_its_purge": {"CH*": 2.5, "C*": 2.5, "CHC*": 0.64, "C2*": 0.4}}, {"dose": "O3", "gases_given_off_less_taken_up": {"O2(g)": 24000000, "O3(g)": -16000000, "CO2(g)": 7.0, "H2O(g)": 1.1, "H2(g)": 0.42}, "left_after_its_purge": {"O*": 15}}, {"dose": "H2", "gases_given_off_less_taken_up": {"H2(g)": -15, "H2O(g)": 15}, "left_after_its_purge": {}}]}, "simulated_window_up_to_400_°C": {"rev-vdW-DF2": "125 to 400 °C", "r²SCAN+rVV10": "150 to 400 °C", "optB88-vdW": "125 to 400 °C", "RPBE": "none", "agreement": "The functionals disagree on whether there is one.", "rev-vdW-DF2, if every adsorbate crowds every other": "300 to 400 °C", "rev-vdW-DF2, if the steps whose tops weren't found have no barrier": "125 to 400 °C", "what the precursor's own deposition leaves of each window if its carbon can also become graphite with no barrier": {"rev-vdW-DF2": "125 to 200 °C", "r²SCAN+rVV10": "150 to 225 °C", "optB88-vdW": "125 to 175 °C"}, "caveat": "Within rev-vdW-DF2's window, a long dose of the precursor by itself favours solid C. It might go on decomposing on that solid, which the model can't show, so a real window may end far lower.", "solids_within_a_cycle": "At 275 °C rev-vdW-DF2 favours solid C after Rh(acac)3, by 0.93 eV an atom; and RhO2 after O3, by 1.21 eV an atom. The model keeps such atoms on top, for another dose to remove, so a real film may be less pure, or that solid."}}